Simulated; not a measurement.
{"formula": "K3NaZn2Sn2", "space_group": "Pm", "property": "relaxed structure and formation energy", "method": {"name": "r²SCAN", "program": "dft", "known_error": "On alloys and other crystals with few anions or none in our tests, it missed measured formation enthalpies by 0.05 eV per atom and volumes by 1.5% on average. Its competing phases and elements may have used any of our builds. Put on one zero, their energies agreed within 0.13 meV per atom in nine of ten, but about one magnetic run in fifty ended in another state."}, "notes": ["The values with spin–orbit coupling rest on a further run, with no atom moved. All the others leave it out.", "The hull is built from a list of measured and predicted phases of these elements, in the same method. Most of those were relaxed by a learned potential and then loosely by DFT, which in a few left the potential's cell as it was.", "A label such as K1 counts that element's sites, in the structure's order.", "The formation energy is relative to bcc K, bcc Na, hcp Zn and grey Sn.", "Our list of phases has no other structure of this formula, so none was compared."], "caution": "Some of these results are doubtful; see the notes after them.", "structure": {"cell": {"a": 6.477, "b": 6.103, "c": 6.967, "beta": 104.71}, "sites": [["K", "1a", 0, 0, 0], ["K", "1a", 0.3664, 0, 0.6759], ["K", "1b", 0.0906, 0.5, 0.3643], ["Na", "1b", 0.7366, 0.5, 0.6912], ["Zn", "2c", 0.5476, 0.2452, 0.1957], ["Sn", "1a", 0.8012, 0, 0.454], ["Sn", "1b", 0.325, 0.5, 0.9241]], "relaxed_in": "r²SCAN", "before_relaxation": {"source": "a calculated one from the Open Quantum Materials Database", "space_group": "Pm", "cell": {"a": 6.609, "b": 6.201, "c": 6.833, "beta": 104.87}, "sites": [["K", "1a", 0, 0, 0], ["K", "1a", 0.363, 0, 0.6692], ["K", "1b", 0.0644, 0.5, 0.3654], ["Na", "1b", 0.7099, 0.5, 0.7038], ["Zn", "2c", 0.5357, 0.2482, 0.1956], ["Sn", "1a", 0.7976, 0, 0.453], ["Sn", "1b", 0.2989, 0.5, 0.9206]]}}, "values": {"formation_energy_eV_per_atom": -0.228, "energy_above_hull_meV_per_atom": 21, "cohesive_energy_eV_per_atom": 1.86, "band_gap_eV": 0.31, "gap_is_direct": false, "least_direct_gap_eV": 0.64, "density_g_per_cm3": 3.17, "volume_Å3_per_atom": 33.3, "magnetic_order": "none", "formation_energy_with_spin_orbit_eV_per_atom": -0.228, "band_gap_with_spin_orbit_eV": 0.31, "least_direct_gap_with_spin_orbit_eV": 0.64, "dimensions_of_bonding": 3, "is_polar": true, "nearest_neighbours_Å": {"Zn–Sn": 2.58, "Na–Sn": 3.46, "K–Sn": 3.54, "K–Na": 3.62, "K–K": 3.67}, "neighbours": {"K1": "4 K (1 at 3.67, 2 at 3.92 and 1 at 4.15 Å), 4 Sn (1 at 3.69, 1 at 3.71 and 2 at 3.82 Å), 4 Zn (2 at 3.77 and 2 at 3.84 Å) and 2 Na at 3.87 Å", "K2": "4 Sn (1 at 3.54, 2 at 3.55 and 1 at 3.59 Å), 4 K (1 at 3.67, 2 at 3.90 and 1 at 4.15 Å), 4 Zn (2 at 3.82 and 2 at 4.10 Å) and 2 Na at 3.87 Å", "K3": "2 Na at 3.62 and 4.23 Å, 4 Sn (2 at 3.72, 1 at 3.75 and 1 at 3.81 Å), 4 Zn (2 at 3.75 and 2 at 3.78 Å) and 4 K (2 at 3.90 and 2 at 3.92 Å)", "Na": "4 Sn (1 at 3.46, 2 at 3.54 and 1 at 3.74 Å), 6 K (1 at 3.62, 4 at 3.87 and 1 at 4.23 Å) and 2 Zn at 3.70 Å", "Zn": "2 Sn at 2.58 and 2.59 Å (174° apart), 2 Zn at 2.99 and 3.11 Å, 1 Na at 3.70 Å and 6 K at 3.75 to 4.10 Å", "Sn1 and Sn2": "2 Zn at 2.58 to 2.59 Å (71 to 74° apart), 6 K at 3.54 to 3.82 Å and 2 Na at 3.46 to 3.74 Å"}, "lowest_mixture_of_other_formulas": [{"formula": "K2ZnSn", "space_group": "Cmcm", "share_of_atoms": 0.469, "formation_energy_eV_per_atom": -0.251, "structure_is_by_analogy": true}, {"formula": "K2Na4ZnSn2", "space_group": "P2_1/c", "share_of_atoms": 0.281, "formation_energy_eV_per_atom": -0.239, "structure_is_from": "the Materials Project"}, {"formula": "KSn", "space_group": "I4_1/acd", "share_of_atoms": 0.141, "formation_energy_eV_per_atom": -0.374, "structure_is_from": "the Materials Project"}, {"formula": "KZn13", "space_group": "Fm-3c", "share_of_atoms": 0.109, "formation_energy_eV_per_atom": -0.105, "structure_is_from": "the Materials Project"}], "energy_above_that_mixture_meV_per_atom": 21}, "notes_on_the_results": {"notes": ["DFT reaches this structure both by itself and after a learned potential has taken the relaxation's first steps. No distortion of lower symmetry was looked for, except any that an order of spins or orbitals brings, so the crystal may be unstable against one.", "With a gap as narrow as this crystal's, r²SCAN can put the wrong valley lowest, as it does in Ge.", "No moments survive from a start with parallel spins.", "The band gap is indirect, from the zone-boundary point k = (0.5, 0, −0.5) to a point near k = (0.09, 0, 0.06). The least direct gap lies at a point near k = (0.35, 0, −0.56). Here k is in the reciprocal axes of the conventional cell.", "In r²SCAN, a gap as narrow as this crystal's is often half the real one, or less."]}, "run_times": {"relaxation_and_ground_state": ["The learned potential PET-MAD, first guess at the structure, which DFT may not use (8 atoms): 13 s on 4 vCPUs (Intel Xeon).", "r²SCAN single point, 8 runs (8 atoms): from 13 s (40 k-points, light settings) to 51 s (192 k-points) on 4 vCPUs (Intel Xeon), summing to 4.2 min.", "r²SCAN relaxation (8 atoms, 72 k-points, 5 steps): 15 s on 16 vCPUs (Intel Xeon).", "r²SCAN relaxation (8 atoms, 36 k-points, 4 steps): 18 s on 4 vCPUs (Intel Xeon).", "r²SCAN single point with band energies (8 atoms, 90 k-points, bands at 155 k-points): 14 s on 16 vCPUs (Intel Xeon).", "r²SCAN single point with band energies, 2 runs (8 atoms, 90 k-points): 24 s (bands at 20 k-points) and 33 s (bands at 35 k-points) on 4 vCPUs (Intel Xeon).", "r²SCAN+SOC single point with band energies (8 atoms, 40 k-points, bands at 16 k-points): 21 s on 16 vCPUs (Intel Xeon).", "Together these used 36 vCPU-minutes."]}}